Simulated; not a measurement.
{"formula": "RbLaF4", "space_group": "Pnma", "property": "band gap", "method": {"name": "HSE06, without phonons or spin–orbit coupling, but for the values that name the coupling", "program": "dft"}, "notes": ["HSE06's band edges were sought on its k-mesh, at points where the ground state's bands lie at or near their edges, and where its own levels pointed to a narrower gap. So a place that symmetry doesn't fix is usually taken from those bands, and is only rough.", "Coordinates of k are in the reciprocal axes of the conventional cell."], "values": {"band_gap_eV": 9.12, "gap_type": "indirect", "valence_top_at": "near k = (0.4, 0.43, 0)", "conduction_bottom_at": "Γ", "least_direct_gap_eV": 9.21, "least_direct_gap_at": "Γ", "band_gap_with_spin_orbit_eV": 9.08}, "structure": {"cell": {"a": 6.466, "b": 3.858, "c": 16.136}, "sites": [["Rb", "4c", 0.2237, 0.25, 0.2009], ["La", "4c", 0.2519, 0.25, 0.9413], ["F", "4c", 0.0957, 0.25, 0.8108], ["F", "4c", 0.1085, 0.25, 0.3692], ["F", "4c", 0.1344, 0.25, 0.5375], ["F", "4c", 0.4997, 0.25, 0.4436]], "relaxed_in": "r²SCAN", "starting_structure": "a measured one from the Crystallography Open Database"}, "ground_state": {"method": "r²SCAN", "program": "dft", "energy_above_hull_meV_per_atom": 0, "band_gap_eV": 7.12, "magnetic_order": "none"}, "notes_on_the_results": {"notes": ["The gap with spin–orbit coupling is HSE06's, less the 0.04 eV that the coupling takes from the gap in r²SCAN on this structure."], "on_the_method": {"known_error": "In our tests on 19 halides to which it gave over 6 eV, HSE06 was 2 eV narrower than the measured gap on average."}}, "run_times": {"this_property": ["HSE06 single point with band energies (24 atoms, 18 k-points, bands at 10 k-points): 27 s on 16 vCPUs (AMD EPYC).", "r²SCAN+SOC single point with band energies (24 atoms, 24 k-points, with a search for the band edges over many further k-points): 25 s on 16 vCPUs (AMD EPYC).", "Together these used 14 vCPU-minutes.", "Of these, the runs added for a study of the band edges with spin–orbit coupling (methods run: r²SCAN+SOC) used 6.7 vCPU-minutes.", "A calculation may also rest on runs that weren't added for it."]}}